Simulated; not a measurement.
{"formula": "LaCu2AlS4", "space_group": "I222", "property": "spin–orbit splittings at the band edges", "method": {"name": "r²SCAN with spin–orbit coupling", "program": "dft", "known_error": "In our tests on 11 semiconductors with no atom heavier than tellurium, r²SCAN's split-off energies were typically 5% under the measured ones (in Carrier and Wei, arXiv:cond-mat/0403409), while its gaps are usually too narrow, and its spin splittings have had only one test against measurement (Sakano et al., arXiv:1205.3005)."}, "notes": ["The bands, and so the gap, were made self-consistent with spin–orbit coupling, with no atom moved.", "Coordinates of k are in the reciprocal axes of the conventional cell.", "The remaining notes are on the crystal's structure and ground state.", "r²SCAN puts Cu's and Ag's filled d levels too high, so such a compound's gap is typically 0.6 to 1.1 eV too narrow, and can close."], "structure": {"cell": {"a": 6.307, "b": 6.649, "c": 7.507}, "sites": [["La", "2a", 0, 0, 0], ["Cu", "4j", 0, 0.5, 0.1818], ["Al", "2c", 0, 0, 0.5], ["S", "8k", 0.2088, 0.1925, 0.3276]], "relaxed_in": "r²SCAN", "starting_structure": "a calculated one from the Alexandria database"}, "values": {"r²SCAN_gap_without_the_coupling_eV": 0.63, "r²SCAN_gap_with_the_coupling_eV": 0.61, "valence_top_at": "zone-boundary point k = (0, 0, 1)", "conduction_bottom_at": "near k = (0.49, 0, 0)", "valence_spin_splitting_meV": 0, "valence_spin_splitting_coefficient_α_eV_Å": "under 0.05", "conduction_spin_splitting_meV": 26}, "ground_state": {"method": "r²SCAN", "program": "dft", "energy_above_hull_meV_per_atom": 78, "magnetic_order": "none"}, "notes_on_the_results": {"notes": ["Without the coupling, neither edge is a threefold level that lies clear of the other bands, so no split-off energy is given.", "Spins at the valence edge: the band's two branches lie within 1 meV of each other. Near the zone-boundary point k = (0, 0, 1) they have no splitting that is linear in k, or one with a coefficient under 0.05 eV Å. The fit gives about 0.041, which is too small to be resolved here.", "Spins at the conduction edge: the band's two branches lie 26 meV apart, with their spins along [1 0 0]. The edge is a valley away from the k-points at which time reversal makes them meet, so it has no linear coefficient."]}, "run_times": {"this_property": ["r²SCAN+SOC single point with band energies (8 atoms, 96 k-points, with a search for the band edges over many further k-points): 21 s on 16 vCPUs (AMD EPYC)."]}}